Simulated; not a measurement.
{"formula": "ScIn2", "space_group": "Cmmm", "property": "electric field gradients and quadrupole couplings", "method": {"name": "r²SCAN", "program": "dft", "known_error": "In our tests on 74 crystals, 83 quadrupole couplings of various elements lay typically 10% from the measured ones, and within 25% four times in five, though small ones can be far off."}, "notes": ["The gradients are for atoms at rest. Vzz is the tensor's principal value of largest size. A coupling is the size of eQVzz/h, for the isotope's tabulated quadrupole moment Q (Stone, IAEA, INDC(NDS)-0833, 2021). A site's number counts its element's sites in the structure's order.", "Spin–orbit coupling is left out, which can move the gradients at and beside In. In our tests it moved some heavy elements' by next to nothing, and Bi's in Bi₂Se₃ by over half."], "caution": "Some of these results are doubtful; see the notes after them.", "values": {"sites": {"Sc": {"Vzz_1e21_V_per_m2": -0.6, "asymmetry": 0.89, "isotope": "45Sc", "quadrupole_coupling_size_MHz": 3.17, "highest_NQR_line_MHz": 0.621}, "In1": {"Vzz_1e21_V_per_m2": -13.0, "asymmetry": 0.66, "Vzz_axis": "along a", "isotope": "115In", "quadrupole_coupling_size_MHz": 243, "highest_NQR_line_MHz": 39.1}, "In2": {"Vzz_1e21_V_per_m2": 12.4, "asymmetry": 0.25, "Vzz_axis": "along a", "isotope": "115In", "quadrupole_coupling_size_MHz": 231, "highest_NQR_line_MHz": 38.2}, "In3": {"Vzz_1e21_V_per_m2": -11.3, "asymmetry": 0.94, "Vzz_axis": "along c", "isotope": "115In", "quadrupole_coupling_size_MHz": 210, "highest_NQR_line_MHz": 32.4}}}, "structure": {"cell": {"a": 4.44, "b": 13.654, "c": 4.467}, "sites": [["Sc", "4i", 0, 0.3437, 0], ["In", "2a", 0, 0, 0], ["In", "2c", 0.5, 0, 0.5], ["In", "4j", 0, 0.1763, 0.5]], "relaxed_in": "r²SCAN", "starting_structure": "a calculated one from the Materials Project"}, "ground_state": {"method": "r²SCAN", "program": "dft", "energy_above_hull_meV_per_atom": 0, "magnetic_order": "none"}, "notes_on_the_results": {"notes": ["By Löwdin's projections, In1's p orbital along the axis of Vzz holds 0.81 electrons, and the two across it 0.65 each on average; In2's p orbital along the axis of Vzz holds 0.58 electrons, and the two across it 0.79 each on average; In3's p orbital along the axis of Vzz holds 0.93 electrons, and the two across it 0.71 each on average. These counts move charge from anions to cations, so they compare only between sites with like neighbours, and to about 0.03 electron. In our tests such counts followed large changes of a gradient, but not always those of about 10%.", "At Sc, a coarser mesh of k-points may change the gradient by up to a quarter, or by 0.04 × 10²¹ V/m² where it is small.", "Where the asymmetry is near 1, Vzz's sign and axis say little.", "The remaining notes are on the crystal's structure and ground state.", "Learned potentials relaxed some other structures of this formula and put them higher, and DFT didn't calculate them, so one may still be lower."]}, "run_times": {"this_property": ["r²SCAN single point with electric field gradients (6 atoms, 3,000 k-points): 14 s on 16 vCPUs (AMD EPYC).", "r²SCAN single point with electric field gradients (6 atoms, 1,350 k-points): 22 s on 4 vCPUs (AMD EPYC).", "r²SCAN single point (6 atoms, 648 k-points): 18 s on 4 vCPUs (AMD EPYC).", "Together these used 6.4 vCPU-minutes."]}}